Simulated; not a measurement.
{"formula": "Li3HoSb2", "space_group": "P-3m1", "property": "point defect", "of": {"defect": "Ho vacancy"}, "method": {"name": "r²SCAN supercell at one k-point, searched from several starting structures in PBEsol, corrected for its size, and set against HSE06's band edges", "program": "VASP 6.6.1, with our DFT code for the band edges and the permittivity, and pydefect 0.10.1 for the correction", "known_error": "This sort of defect wasn't checked systematically, but donors' levels deeper than 0.1 eV were 0.4 eV from measured ones on average, and anion vacancies' 0.6 eV; formation energies were 0.5 eV off for Schottky and Frenkel pairs, nearly all in halides, and a like calculation of neutral oxygen vacancies was 0.8 eV off; those tests had no host whose gap r²SCAN closes."}, "notes": ["Charges from +1 to −3 were calculated, in a supercell of 54 atoms whose images lie 10.6 Å apart. There, at one mean-value k-point, away from Γ, VASP relaxed 16 defect structures with PBEsol, and then, with r²SCAN, the best at each charge that the defect held. A relaxation stops, often at its first step in the second functional, once it is predicted to gain under 4 meV more in the first or 8 meV in the second, and that gain is counted. One that runs out of steps may have up to 50 meV left. The size correction (after Kumagai and Oba) uses a static permittivity of 24 to 27 by axis, from our DFT code's perturbation theory with r²SCAN. That functional gives this crystal next to no gap, so the permittivity is a rough one, from a coarse k-mesh that avoids the points of high symmetry.", "At a charge of −1 or above, the vacancy's holes can bond the anions around it in many ways. So further starting structures brought those anions together, or moved one towards the empty site. The most promising new structures, if any, were also relaxed in r²SCAN, and count where it finds them clearly lower. A still lower one isn't ruled out.", "The remaining notes are on the crystal's structure and ground state.", "Ho is calculated as trivalent, with its 4f electrons held in the core, so their moment and levels are left out. Its PAW file is pslibrary's, regenerated with an added f projector that was set by agreement with VASP.", "The ground state's values with spin–orbit coupling are our DFT code's without it, plus the changes that VASP finds in r²SCAN, since our DFT code can't add it with our PAW files that hold 4f electrons in the core."], "caution": "Some of these results are doubtful; see the notes after them.", "values": {"host_band_gap_eV": 0.14, "stable_charges": [0, -1, -2, -3], "further_charges_may_be_stable": true, "transition_levels": [{"charges": "0/-1", "above_valence_band_eV": 0.01, "below_conduction_band_eV": 0.13, "kind": "shallow acceptor"}, {"charges": "-1/-2", "above_valence_band_eV": 0.02, "below_conduction_band_eV": 0.12, "kind": "shallow acceptor"}, {"charges": "-2/-3", "above_valence_band_eV": 0.04, "below_conduction_band_eV": 0.09, "kind": "shallow acceptor"}], "formation_energy_with_fermi_level_at_valence_band_top_eV": {"0": 1.17, "-1": 1.17, "-2": 1.19, "-3": 1.24}, "formation_energy_with_fermi_level_in_mid_gap_eV": 1.03, "growth_for_these_energies": {"favours_the_defect": "most", "chemical_potentials_from_elements_at_0_K_eV": {"Ho": -2.78}, "in_equilibrium_with": ["elemental Sb", "solid Li₂Sb from the Materials Project"]}, "opposite_growth": {"chemical_potentials_from_elements_at_0_K_eV": {"Ho": -0.19}, "in_equilibrium_with": ["solid Li₃Sb from the Materials Project", "solid LiHoSb (structure by analogy)"], "adds_to_formation_energy_eV": 2.58}}, "structure": {"cell": {"a": 4.519, "c": 7.15}, "sites": [["Li", "1a", 0, 0, 0], ["Li", "2d", "1/3", "2/3", 0.1478], ["Ho", "1b", 0, 0, 0.5], ["Sb", "2d", "1/3", "2/3", 0.7469]], "relaxed_in": "r²SCAN", "starting_structure": "a calculated one from the Materials Project"}, "ground_state": {"method": "r²SCAN", "program": "our DFT code", "energy_above_hull_meV_per_atom": 0, "magnetic_order_without_4f_moments": "none"}, "notes_on_the_results": {"notes": ["Aligned by the mean electrostatic potential, HSE06's valence-band top lies 0.13 eV below r²SCAN's, and its conduction-band bottom 0.01 eV below r²SCAN's, whose gap is 0.02 eV with the supercell's settings. Since its bands meet or nearly do, r²SCAN's edges needn't be the same states as HSE06's, so whatever rests on them is rough. Spin–orbit coupling is left out, and may narrow that gap by up to a few tenths of an eV. The 4f electrons of Ho are held in the core, so any band edge, level or trapping that they would bring is left out. Unless it is said below, a deep level stays put while those edges move, so its depth changes by that edge's shift.", "The level (0/−1) is shallow: no deeper state of its hole was found by a search that began in PBEsol, and a hydrogen-like model with a calculated band mass of 0.23 free-electron masses binds it by under 0.01 eV. The level (−1/−2) is shallow: no deeper state of its hole was found by a search that began in PBEsol, and a hydrogen-like model with a calculated band mass of 0.23 free-electron masses binds it by roughly 0.02 eV. The level (−2/−3) is shallow: no deeper state of its hole was found by a search that began in PBEsol, and a hydrogen-like model with a calculated band mass of 0.23 free-electron masses binds it by roughly 0.045 eV.", "At a charge of −3, its 6 nearest Sb (at first 3.15 Å away) move about 0.05 Å outwards, and its 8 nearest Li (at first 3.57 to 3.63 Å away) move by 0.1 to 0.3 Å inwards.", "With the Fermi level at the conduction-band bottom, Li on Ho's site and a distant vacancy of Li together cost 1.2 eV less, so there this vacancy may turn into such a pair.", "With the Fermi level at the valence-band top, the formation energy is 3.46 eV at a charge of +1. By these runs that charge is never stable, and in a larger cell the defect may not keep it.", "The level (−2/−3) lies so near the conduction-band bottom that the charge −3 may not be stable. With so narrow a gap in r²SCAN the bands are far from parabolic, so the band mass is rough, and so is a shallow level's depth.", "The remaining notes are on the crystal's structure and ground state.", "The ground state's bands, in r²SCAN, touch or overlap only slightly, and that functional can close a real gap."]}, "run_times": {"this_property": ["Our DFT code, r²SCAN single point, 2 runs (6 atoms): 8 s (100 k-points) and 14 s (384 k-points) on 4 vCPUs (Intel Xeon).", "Our DFT code, HSE06 single point with band energies (6 atoms, 144 k-points, bands at 3 k-points): 39 s on 16 vCPUs (Intel Xeon).", "Our DFT code, r²SCAN single point with band energies (6 atoms, 196 k-points, bands at 4 k-points): 10 s on 4 vCPUs (Intel Xeon).", "Our DFT code, r²SCAN DFPT permittivity and Born charges with their ground state (6 atoms, 75 k-points): 3.1 min on 4 vCPUs (Intel Xeon).", "Our DFT code, r²SCAN DFPT Γ-point phonons with their ground state (6 atoms, 75 k-points): 7.6 min on 4 vCPUs (Intel Xeon).", "pydefect, finite-size charge corrections, 17 runs: 2 to 3 s each on 4 vCPUs, summing to 35 s.", "Its runs, timed or not, include those on the perfect crystal, and any on an element, but not those behind its hull of competing phases."]}}